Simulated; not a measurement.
{"formula": "Cd2SnGeAs4", "space_group": "I-4", "property": "surface energy and work function", "of": {"face": "(1 1 0)", "terminations": ["As, with CdSn at 0.13 Å beneath it as cut", "CdGeAs2, with As at 2.00 Å beneath it as cut"]}, "method": {"name": "r²SCAN+rVV10 on a slab", "program": "dft", "known_error": "In our r²SCAN tests, work functions were 0.2 eV too low on average and up to 0.7 (37 faces of 16 crystals), and five elements' mean surface energies within 21% of measurement; compounds' are untested."}, "notes": ["The surface stress is rough: in our test on one face of a metal, it went from 0.8 to 1.9 N/m with the mesh and the thickness.", "The cut breaks 4.0 Cd–As (2.63 to 2.65 Å), 2.0 Ge–As (2.44 Å) and 2.0 Sn–As (2.61 Å) bonds per nm², for the two new faces together.", "The slab's two sides differ, so its energy and stress are their means, and any pair of numbers is in the order of the terminations.", "The slab is bare and stoichiometric. A learned potential (PET-OMat) chose its cut and starting positions, from which r²SCAN+rVV10 relaxed it, with its middle held. A reconstruction may have been missed, and no other thickness was tried.", "The values leave out spin–orbit coupling."], "caution": "Some of these results are doubtful; see the notes after them.", "structure": {"cell": {"a": 6.034, "c": 11.614}, "sites": [["Cd", "2a", 0, 0, 0], ["Cd", "2c", 0, 0.5, 0.25], ["Sn", "2b", 0, 0, 0.5], ["Ge", "2d", 0, 0.5, 0.75], ["As", "8g", 0.2337, 0.264, 0.6306]], "relaxed_in": "r²SCAN+rVV10", "starting_structure": "a calculated one from the Materials Project", "slab": {"atoms": 24, "thickness_A": 12.8, "surface_cell": {"a": 7.21, "b": 7.21, "gamma": 107.4}}}, "values": {"mean_surface_energy_J_per_m2": 0.7, "work_function_eV": null, "mean_tensile_surface_stress_averaged_over_directions_N_per_m": 0.7, "outer_atoms_move_out_from_slab_middle_A": [{"As": 0.35}, {"As": {"least": 0.13, "greatest": 0.4}, "Cd": -0.43, "Ge": -0.5}]}, "ground_state": {"method": "r²SCAN+rVV10", "program": "dft", "energy_above_hull_meV_per_atom": 3, "magnetic_order": "none"}, "notes_on_the_results": {"notes": ["The crystal has next to no gap, but the slab has one of 0.77 eV, and its Fermi level is taken at the middle of that. So its levels are unreliable, and aren't given as values.", "The remaining notes are on the crystal's structure and ground state.", "In r²SCAN+rVV10, a gap as narrow as this crystal's is often half the real one, or less."]}, "run_times": {"this_property": ["The learned potential PET-OMat, first guess at the structure, which DFT may not use (8 atoms): 7 s on 4 vCPUs (AMD EPYC).", "The learned potential PET-OMat, screening and relaxations of candidate slabs, 3 runs (at most 112 atoms): from 49 s (1 face) to 7.2 min (14 faces) on 16 vCPUs (AMD EPYC), summing to 9.0 min.", "r²SCAN+rVV10 relaxation in a fixed cell, 7 runs (cell with vacuum): from 92 s (24 atoms, 25 k-points, 6 steps) to 5.5 min (48 atoms, 25 k-points, 10 steps) on 16 vCPUs (AMD EPYC), summing to 25 min.", "r²SCAN+rVV10 single point, 12 runs: from 29 s (8 atoms, 1,024 k-points) to 4.6 min (48 atoms, 49 k-points, cell with vacuum) on 16 vCPUs (AMD EPYC), summing to 27 min.", "r²SCAN+rVV10 single point with band energies, 5 runs (cell with vacuum): from 77 s (24 atoms, 64 k-points, bands at 20 k-points) to 8.0 min (48 atoms, 49 k-points, bands at 20 k-points) on 16 vCPUs (AMD EPYC), summing to 21 min.", "Together these used 22 vCPU-hours.", "These runs were for 7 cuts of its faces together."]}}